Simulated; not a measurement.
{"formula": "Y2Mg3Co2", "space_group": "Cmmm", "property": "magnetic moments under pressure", "method": {"name": "r²SCAN, from cells of slightly less and more volume with the shape and atoms relaxed, at 0 K", "program": "dft", "known_error": "In our tests of r²SCAN on three strongly magnetic metals, the net moment's fall with pressure was within 12% of the measured one in two of them, but three times too small in YFe₂, and in 29 crystals whose d ln m/d ln V was 1 or more, another meta-GGA found no magnetic order in half, and typically differed by a factor of two in the rest."}, "notes": ["The remaining notes are on the crystal's structure and ground state.", "r²SCAN puts the magnetic metals Cr, Fe and Co too low in energy beside many of their compounds, so one that has been made can seem unstable, most of all where that element is among its competing phases.", "r²SCAN can give a metal moments that are too large, or that the real one lacks, and can choose the wrong order."], "structure": {"cell": {"a": 3.776, "b": 21.009, "c": 3.925}, "sites": [["Y", "4i", 0, 0.1753, 0], ["Mg", "2a", 0, 0, 0], ["Mg", "4j", 0, 0.4199, 0.5], ["Co", "4j", 0, 0.2777, 0.5]], "relaxed_in": "r²SCAN", "starting_structure": "a calculated one from the Alexandria database"}, "values": {"log_moment_slope_with_log_volume": 0.87, "hydrostatic_bulk_modulus_GPa": 50.9}, "ground_state": {"method": "r²SCAN", "program": "dft", "energy_above_hull_meV_per_atom": 28, "magnetic_order": "antiferromagnetic"}, "notes_on_the_results": {"notes": ["With 2% less and more volume (steps of 0.02 in ln V), and the shape and atoms relaxed, in the same magnetic order, the pressure changes by +1.06 and −0.98 GPa, which is a bulk modulus of 50.9 GPa. Each 1% of volume changes a by 0.29%, b by 0.38% and c by 0.33%.", "The integral of the spin density's size, which is 0.60 μB per atom, changes by −1.79% when squeezed and by +1.70% when stretched, so d ln m/d ln V is 0.87."]}, "run_times": {"this_property": ["r²SCAN relaxation in a fixed cell, 6 runs (14 atoms, 320 k-points, spin-polarised): from 38 s (2 steps) to 78 s (4 steps) on 16 vCPUs (AMD EPYC), summing to 5.5 min."]}}